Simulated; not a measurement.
{"formula": "Sc4Zr2Ge3C3", "space_group": "C2/c", "property": "plasma frequency and Fermi velocity", "method": {"name": "r²SCAN", "program": "The DFT code and BoltzTraP2 26.3.1", "known_error": "In our tests on 28 metals, its plasma frequencies missed the measured ones by 13% in the median and were mostly too high, most of all in the magnets Fe and FeSn, at 1.7 and 2.6 times the measured."}, "notes": ["BoltzTraP2 interpolated the bands from 1116 irreducible k-points. The sums over the Fermi surface are at 300 K, without spin–orbit coupling. The plasma frequency is Drude's, unscreened. All electrons are taken to have one mean free path λ, which isn't calculated. Correlations that make electrons heavier are left out."], "values": {"plasma_frequency_eV": 1.99, "rms_fermi_velocity_1e5_m_per_s": 2.63, "resistivity_times_mean_free_path_1e-16_ohm_m2": 37.3, "lowest_plasma_frequency_eV": 1.32, "highest_plasma_frequency_eV": 2.27, "resistivity_times_mean_free_path_along_best_axis_1e-16_ohm_m2": 28.6, "resistivity_times_mean_free_path_along_worst_axis_1e-16_ohm_m2": 69.7}, "structure": {"cell": {"a": 10.077, "b": 5.79, "c": 14.168, "beta": 103.76}, "sites": [["Sc", "8f", 0.1154, 0.0774, 0.0911], ["Sc", "8f", 0.2203, 0.083, 0.409], ["Zr", "8f", 0.0543, 0.4114, 0.9104], ["Ge", "4e", 0, 0.962, 0.25], ["Ge", "8f", 0.1386, 0.3844, 0.2495], ["C", "4c", 0.25, 0.25, 0], ["C", "8f", 0.0811, 0.2596, 0.5011]], "relaxed_in": "r²SCAN", "starting_structure": "a calculated one from the Open Quantum Materials Database"}, "ground_state": {"method": "r²SCAN", "program": "dft", "energy_above_hull_meV_per_atom": 66, "magnetic_order": "none"}, "notes_on_the_results": {"notes": ["The plasma frequency is 2.27 eV along b, 2.24 at 3° from a and 1.32 at 3° from the normal to the ab plane, with a root mean square of 1.99. On their own k-mesh, these sums have 0.37 states per eV and atom at the Fermi level.", "The resistivity times λ is 28.6 × 10⁻¹⁶ Ω m² at 3° from a, 32.1 along b and 69.7 at 3° from the normal to the ab plane, with a harmonic mean of 37.3."]}, "run_times": {"this_property": ["r²SCAN single point with band energies, 7 runs (24 atoms, 120 k-points): from 26 s (bands at 57 k-points) to 3.1 min (bands at 1,116 k-points) on 16 vCPUs (Intel Xeon), summing to 11 min.", "BoltzTraP2, band interpolation and Boltzmann transport, 4 runs (24 atoms, 6 bands): from 2 s (57 irreducible k-points) to 5 s (1,116 irreducible k-points) on 4 vCPUs (AMD EPYC), summing to 11 s.", "Together these used 2.9 vCPU-hours."]}}